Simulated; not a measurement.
{"series": "Knocking atoms off Si(110), with one H on each top Si atom, then modified (added HF: 6 in the cell, or 4.8 per nm²), along the normal", "what_changes": "the kicked atoms", "about": "These values are gathered from the members' own records, and the series may have further members that aren't given here. A pair of members is compared in the methods that have both. The methods disagree on it if two put it in opposite orders, each by more than any stated margin, and it's otherwise too close to tell if one is within that margin. Signs are counted likewise. A percentage is null where the mean size is within the margin. Agreement between methods doesn't show that they're right.", "quantities": [{"quantity": "the least kick that takes it off, in eV", "methods_and_checks": ["Molecular dynamics in r²SCAN in VASP, on few k-points, with each threshold found to within 3%. Where surfaces are compared, each has one site, chosen for its few bonds to the host, and beside a foreign atom if any is. It needn't be the easiest site. A group's atoms all get the same velocity, and the threshold for a recoil of just one of them could be quite different. A sample was searched again in other functionals. Three thresholds in r²SCAN were checked against electron-beam damage. A threshold's largest part is the energy to free an atom, which was checked by 24 elements' cohesive energies, without zero-point or spin–orbit terms. In r²SCAN those are a mean of 0.36 eV (6%) off, and the differences between elements 0.51 eV (25%), of which 94% have the right sign. The three thresholds meet the marks that were set beforehand, but those differences miss theirs, of 20%, so a comparison between elemental solids is rough."], "members": [{"member": "F from atom 52, with 1 bond to Si", "r²SCAN": 8.13}, {"member": "H from atom 45, with 1 bond to Si", "r²SCAN": 4.22}, {"member": "SiF₃ from atom 79, with 1 bond to Si", "note": "After a weaker kick it comes back while moving fast sideways, and might then bounce off.", "r²SCAN": 5.75}]}, {"quantity": "the frozen removal energy, in eV", "methods_and_checks": ["In VASP, on few k-points. The energy to take the kicked atoms far away with every atom frozen, theirs and the slab's, as single points on the r²SCAN structure. The slab and the free atoms are each neutral, and each the lowest that a few starting spins led to. The other methods start from r²SCAN's electronic states, and only rVV10 has long-range dispersion. Nothing relaxes, so it's more than a desorption energy. It can't be measured."], "members": [{"member": "F from atom 52, with 1 bond to Si", "r²SCAN": 6.7, "r²SCAN+rVV10": 6.74, "PBEsol": 7.0, "RPBE": 6.37, "HSE06": 6.56}, {"member": "H from atom 45, with 1 bond to Si", "r²SCAN": 3.82, "r²SCAN+rVV10": 3.83, "PBEsol": 3.85, "RPBE": 3.69, "HSE06": 3.81}, {"member": "SiF₃ from atom 79, with 1 bond to Si", "r²SCAN": 3.16, "r²SCAN+rVV10": 3.39, "PBEsol": 3.21, "RPBE": 2.7, "HSE06": 3.1}], "agreement": {"margin": 0.1, "all methods": {"on_each_member's_sign": {"agree": 3, "disagree": 0}, "on_each_pair's_order": {"agree": 3, "disagree": 0}}, "r²SCAN+rVV10 against r²SCAN": {"on_each_member's_sign": {"agree": 3, "disagree": 0}, "on_each_pair's_order": {"agree": 3, "disagree": 0}, "mean_difference": 0.0933, "mean_absolute_difference_as_percent_of_the_mean_size": 2.0, "mean_absolute_difference_in_changes_between_members_as_percent_of_their_mean_size": 6.2}, "PBEsol against r²SCAN": {"on_each_member's_sign": {"agree": 3, "disagree": 0}, "on_each_pair's_order": {"agree": 3, "disagree": 0}, "mean_difference": 0.127, "mean_absolute_difference_as_percent_of_the_mean_size": 2.8, "mean_absolute_difference_in_changes_between_members_as_percent_of_their_mean_size": 7.6}, "RPBE against r²SCAN": {"on_each_member's_sign": {"agree": 3, "disagree": 0}, "on_each_pair's_order": {"agree": 3, "disagree": 0}, "mean_difference": -0.307, "mean_absolute_difference_as_percent_of_the_mean_size": 6.7, "mean_absolute_difference_in_changes_between_members_as_percent_of_their_mean_size": 9.3}, "HSE06 against r²SCAN": {"on_each_member's_sign": {"agree": 3, "disagree": 0}, "on_each_pair's_order": {"agree": 3, "disagree": 0}, "mean_difference": -0.07, "mean_absolute_difference_as_percent_of_the_mean_size": 1.5, "mean_absolute_difference_in_changes_between_members_as_percent_of_their_mean_size": 3.7}}}]}